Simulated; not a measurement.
{"formula": "HfNbAl2", "space_group": "P4/mmm", "property": "orbital make-up of the electronic states", "method": {"name": "r²SCAN, with Löwdin's projections of the states", "program": "our DFT code", "known_error": "In our tests on 61 crystals, our DFT code and VASP agreed within 0.05 eV on a centre and 1 point on a share nine times in ten, but another choice of orbitals often changes a share by 10 to 60% of itself, and typically moves a centre by 0.1 eV, or by 0.3 for an early metal's d and 0.7 for a metal's p."}, "notes": ["Our DFT code projects the states on free atoms' orbitals, made orthogonal by Löwdin's method, and our own script averages over energy, so counts and shares are approximate.", "A shell's centre is the mean energy of the middle 80% of its filled states, over all its element's atoms, and its marks are the means around their 10% and 90% points. Its count includes its share of the bonds, so a formally empty shell has one too.", "Energies are from the Fermi level, and states are counted down to −17 eV. A shell may have gaps between its marks, so its centre is a mean and needn't be a level. Weight in a distant band can pull a mark far out, and the centre too.", "Densities of states are of both spins, and are converged to about 5%, except beside narrow peaks and in dips. Those at the Fermi level are averaged over about 0.1 eV, so beside a steep edge they take in its tail.", "The rest of the states lies in shells that aren't named, such as most elements' outer s, or in no orbital, as between the atoms. Most metals' empty p shells aren't projected on, so their neighbours' counts and shares take in part of that weight.", "These states are calculated without spin–orbit coupling, which would split Hf 5d."], "structure": {"cell": {"a": 4.11, "c": 4.166}, "sites": [["Hf", "1a", 0, 0, 0], ["Nb", "1c", 0.5, 0.5, 0], ["Al", "2e", 0, 0.5, 0.5]], "relaxed_in": "r²SCAN", "starting_structure": "a calculated one from the Alexandria database"}, "values": {"filled_shells": {"Hf 5d": {"electrons_per_atom": 3.2, "centre_eV": -2.15, "lower_mark_eV": -5.3, "upper_mark_eV": -0.4}, "Nb 4d": {"electrons_per_atom": 4.4, "centre_eV": -2.01, "lower_mark_eV": -4.7, "upper_mark_eV": -0.5}, "Al 3p": {"electrons_per_atom": 2.2, "centre_eV": -3.13, "lower_mark_eV": -6.7, "upper_mark_eV": -0.8}}, "states_at_the_fermi_level_per_eV_per_atom": 0.49, "mean_states_per_eV_per_atom_in_ranges_from_the_fermi_level": {"−1.5 to 0 eV": 0.67, "−0.3 to 0 eV": 0.58, "0 to 0.3 eV": 0.45, "0 to 1.5 eV": 0.57}, "shares_at_the_fermi_level_percent": {"Nb 4d": 41, "Hf 5d": 33, "Al 3p": 17, "the rest": 9}, "states_at_the_fermi_level_per_eV_per_atom_of_its_element": {"Hf 5d": 0.64, "Nb 4d": 0.79, "Al 3p": 0.17}}, "ground_state": {"method": "r²SCAN", "program": "our DFT code", "energy_above_hull_meV_per_atom": 90, "magnetic_order": "none"}, "notes_on_the_results": {"notes": ["Within 1.5 eV of the Fermi level the density of states, per eV and atom and averaged over about 0.1 eV, is highest (0.79) at −1.10 eV. Within 1.5 eV of the Fermi level it is lowest (0.44) at +0.25 eV."]}, "run_times": {"this_property": ["Our DFT code, r²SCAN single point with density of states (4 atoms, 9×9×9 k-mesh, 16×16×16 k-mesh for the density of states): 19 s on 4 vCPUs (AMD EPYC)."]}}